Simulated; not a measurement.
{"formula": "La4Mg3Al", "space_group": "P4/mmm", "property": "Bader charges", "method": {"name": "r²SCAN, with Bader's analysis of the density", "program": "our DFT code", "known_error": "In our tests on over 100 crystals, our DFT code's and VASP's mean charges of an element differed by 0.01 e in the median, and by about 0.3 e at most, in perchlorates, where our DFT code's match a calculation with all the electrons."}, "notes": ["Sites are numbered by element in the order of the structure's list, and are given only where an element's atoms differ by 0.05 e or more.", "A Bader charge is not an oxidation state: in a salt it's usually smaller, and in an alloy it also counts how the atoms share the space.", "Our own script averages the atoms' charges, and gives any maximum of the density on a bond between two like atoms of a non-metal or metalloid to those atoms.", "Electrons between the atoms, as in an electride, count as an atom's unless the density has a maximum there."], "caution": "The crystal's structure or ground state is in some doubt; see the notes after the results.", "structure": {"cell": {"a": 3.902, "c": 16.033}, "sites": [["La", "2g", 0, 0, 0.1295], ["La", "2g", 0, 0, 0.387], ["Mg", "1c", 0.5, 0.5, 0], ["Mg", "2h", 0.5, 0.5, 0.2552], ["Al", "1d", 0.5, 0.5, 0.5]], "relaxed_in": "r²SCAN", "starting_structure": "a guess, made by putting other elements into a known structure and scaling its cell"}, "values": {"mean_charges_e": {"La": 0.77, "Mg": -0.56, "Al": -1.42}, "charges_of_unlike_sites_e": {"La1": 0.63, "La2": 0.91, "Mg1": -0.62, "Mg2": -0.52}, "mean_basin_volumes_Å3": {"La": 30.7, "Mg": 29.3, "Al": 33.4}}, "ground_state": {"method": "r²SCAN", "program": "our DFT code", "energy_above_hull_meV_per_atom": 23, "magnetic_order": "ferromagnetic", "kind_of_order_is_decided_in_this_method": false}, "notes_on_the_results": {"notes": ["The remaining notes are on the crystal's structure and ground state.", "Another structure of this formula, one from Alexandria in space group R-3m, lies 6 meV per atom below the crystal.", "The magnetic order is undecided, since the lowest states are too close to rank with confidence. DFT often gives a metal weak moments that the real one lacks, so this one's may not be real."]}, "run_times": {"this_property": ["Our DFT code, r²SCAN single point with Bader charges (8 atoms, 507 k-points, spin-polarised): 38 s on 16 vCPUs (Intel Xeon)."]}}